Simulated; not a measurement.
{"formula": "Rb6InP3S14", "space_group": "C2/c", "property": "orbital make-up of the electronic states", "method": {"name": "r²SCAN+rVV10, with Löwdin's projections of the states", "program": "our DFT code", "known_error": "In our tests on 61 crystals, our DFT code and VASP agreed within 0.05 eV on a centre and 1 point on a share nine times in ten, but another choice of orbitals often changes a share by 10 to 60% of itself, and typically moves a centre by 0.1 eV, or by 0.3 for an early metal's d and 0.7 for a metal's p."}, "notes": ["Our DFT code projects the states on free atoms' orbitals, made orthogonal by Löwdin's method, and our own script averages over energy, so counts and shares are approximate.", "A shell's centre is the mean energy of the middle 80% of its filled states, over all its element's atoms, and its marks are the means around their 10% and 90% points. Its count includes its share of the bonds, so a formally empty shell has one too.", "Energies are from the valence-band top, and states are counted down to −17 eV. A shell may have gaps between its marks, so its centre is a mean and needn't be a level. Weight in a distant band can pull a mark far out, and the centre too.", "The shares of the highest filled and the lowest empty state are means over any states that are degenerate with them. Those within 0.3 eV can differ, since a flatter band nearby can outweigh that state.", "The rest of the states lies in shells that aren't named, such as most elements' outer s, or in no orbital, as between the atoms. Most metals' empty p shells aren't projected on, so their neighbours' counts and shares take in part of that weight.", "These states are calculated without spin–orbit coupling, which would split In 5p and Rb 4p.", "The remaining notes are on the crystal's structure and ground state.", "The gap in r²SCAN+rVV10 is typically 20 to 30% too narrow, by our tests."], "structure": {"cell": {"a": 19.552, "b": 10.961, "c": 12.952, "beta": 107.24}, "sites": [["Rb", "8f", 0.0932, 0.118, 0.0877], ["Rb", "8f", 0.1171, 0.3183, 0.4891], ["Rb", "8f", 0.215, 0.1143, 0.852], ["In", "4e", 0, 0.632, 0.25], ["P", "4e", 0, 0.943, 0.25], ["P", "8f", 0.1938, 0.4678, 0.8294], ["S", "8f", 0.0435, 0.1756, 0.66], ["S", "8f", 0.0428, 0.4803, 0.1288], ["S", "8f", 0.075, 0.0473, 0.3519], ["S", "8f", 0.1257, 0.3921, 0.239], ["S", "8f", 0.1302, 0.3747, 0.9052], ["S", "8f", 0.2325, 0.3621, 0.7343], ["S", "8f", 0.233, 0.0707, 0.5667]], "relaxed_in": "r²SCAN+rVV10", "starting_structure": "a measured one from the Crystallography Open Database"}, "values": {"filled_shells": {"Rb 4p": {"electrons_per_atom": 6.0, "centre_eV": -10.26, "lower_mark_eV": -10.6, "upper_mark_eV": -10.0}, "In 5s": {"electrons_per_atom": 1.0, "centre_eV": -5.97, "lower_mark_eV": -12.1, "upper_mark_eV": -2.7}, "In 5p": {"electrons_per_atom": 1.5, "centre_eV": null, "lower_mark_eV": null, "upper_mark_eV": -1.7}, "P 3p": {"electrons_per_atom": 2.8, "centre_eV": null, "lower_mark_eV": null, "upper_mark_eV": -4.0}, "S 3p": {"electrons_per_atom": 4.7, "centre_eV": -2.35, "lower_mark_eV": -6.2, "upper_mark_eV": -0.5}}, "shares_within_0.3_eV_of_the_valence_band_top_percent": {"S 3p": 96, "the rest": 3}, "shares_within_0.3_eV_of_the_conduction_band_bottom_percent": {"S 3p": 42, "In 5s": 32, "P 3p": 4, "In 5p": 1, "the rest": 20}, "shares_of_the_highest_filled_state_percent": {"S 3p": 96, "In 5p": 1, "the rest": 3}, "shares_of_the_lowest_empty_state_percent": {"S 3p": 39, "In 5s": 31, "P 3p": 4, "In 5p": 1, "the rest": 25}}, "ground_state": {"method": "r²SCAN+rVV10", "program": "our DFT code", "energy_above_hull_meV_per_atom": 0, "magnetic_order": "none"}, "notes_on_the_results": {"notes": ["Part of In 5p lies far down, among the s bands, which pull its lower mark down to −14.4 eV, and can pull its centre too, which comes out at −6.08 eV, so neither is given as a value.", "Part of P 3p lies far down, among the s bands, which pull its lower mark down to −12.9 eV, and can pull its centre too, which comes out at −7.64 eV, so neither is given as a value.", "The highest energy at which Rb 4p holds most of the states is −9.88 eV, and the next band begins 1.70 eV above that."]}, "run_times": {"this_property": ["Our DFT code, r²SCAN+rVV10 single point with density of states (48 atoms, 3×3×3 k-mesh, 180-point k-mesh for the density of states): 3.9 min on 16 vCPUs (AMD EPYC)."]}}